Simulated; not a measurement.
{"formula": "CuBr", "space_group": "F-43m", "property": "the elastic constants, and the bulk, shear and Young's moduli", "method": {"name": "small strains, starting from the crystal as relaxed in BEEF-vdW", "program": "VASP 6.6.1", "run_in": "BEEF-vdW", "as_run": ["VASP strained the relaxed crystal, in BEEF-vdW."], "in_general": "The cell is strained slightly along each independent direction, its atoms are relaxed, and the elastic constants are read from the stresses, in the ground state's own method and magnetic order. The moduli are Hill's means for a dense polycrystal at 0 K. They say how a perfect crystal gives at first, and nothing of when it yields or breaks. Our DFT code, VASP or ABINIT gives the forces and stresses, and our own scripts fit the constants to them. Outside our DFT code they also relax the atoms, and they correct VASP's stress for its cutoff."}, "notes": ["VASP strained the relaxed crystal, in BEEF-vdW."], "values": {"bulk_modulus_in_GPa": 36, "shear_modulus_in_GPa": 10, "Young's_modulus_in_GPa": 28}, "structure": {"cell": {"a": 5.81}, "sites": [["Cu", "4a", 0, 0, 0], ["Br", "4c", 0.25, 0.25, 0.25]], "relaxed_in": "BEEF-vdW", "starting_structure": "a measured one from the Crystallography Open Database"}, "notes_on_the_results": {"notes": ["Elastic constants in GPa (atoms relaxed under strains of about 1%): C₁₁ = 42.8, C₁₂ = 31.9, C₄₄ = 15.5.", "A polycrystal, by Hill's mean: bulk modulus 35.6 GPa, shear modulus 10.2 GPa, Young's modulus 28.0 GPa, Poisson's ratio 0.37."]}, "run_times": {"this_calculation": ["The learned potential PET-OMat, finite-difference Hessian to precondition DFT's relaxation, 2 runs (2 atoms): 8 s each on 4 vCPUs (AMD EPYC).", "VASP, BEEF-vdW relaxation in a fixed cell for the elastic constants, 2 runs (2 atoms, 1,024 k-points, 3 steps): 66 to 73 s each on 16 vCPUs (AMD EPYC).", "Together these used 38 vCPU-minutes."]}}